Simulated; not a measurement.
{"formula": "Cu2In", "space_group": "P6_3/mmc", "property": "surface energy and work function", "of": {"face": "(1 1 -2 3)", "terminations": ["Cu, with CuIn at 0.34 Å beneath it as cut", "CuIn, with Cu at 0.34 Å beneath it as cut"]}, "method": {"name": "r²SCAN on a slab", "program": "dft", "known_error": "In our r²SCAN tests, work functions were 0.2 eV too low on average and up to 0.7 (37 faces of 16 crystals), and five elements' mean surface energies within 21% of measurement; compounds' are untested."}, "notes": ["The surface stress is rough: in our test on one face of a metal, it went from 0.8 to 1.9 N/m with the mesh and the thickness.", "The cut breaks 32.5 Cu–In (2.54 to 2.87 Å) and 21.6 Cu–Cu (2.66 to 2.87 Å) bonds per nm², for the two new faces together.", "The slab's two sides differ, so its energy and stress are their means, and any pair of numbers is in the order of the terminations.", "The slab is bare and stoichiometric. A learned potential (PET-OMat) chose its cut and starting positions, from which r²SCAN relaxed it, with its middle held. A reconstruction may have been missed, and no other thickness was tried.", "The remaining notes are on the crystal's structure and ground state.", "A real form can lie above another if it is made at high pressure or temperature. DFT can also misrank two forms, as r²SCAN puts rutile above anatase, and hcp Co above bcc."], "caution": "Some of these results are doubtful; see the notes after them.", "structure": {"cell": {"a": 4.405, "c": 5.31}, "sites": [["Cu", "2a", 0, 0, 0], ["Cu", "2c", "1/3", "2/3", 0.25], ["In", "2d", "1/3", "2/3", 0.75]], "relaxed_in": "r²SCAN", "starting_structure": "a calculated one from the Materials Project", "slab": {"atoms": 48, "thickness_A": 11.0, "surface_cell": {"a": 7.63, "b": 9.3, "gamma": 65.8}}}, "values": {"mean_surface_energy_J_per_m2": 0.88, "work_function_eV": [4.28, 4.29], "mean_tensile_surface_stress_averaged_over_directions_N_per_m": 2.4, "outer_atoms_move_out_from_slab_middle_A": [{"Cu": -0.39}, {"Cu": -1.03, "In": -0.41}]}, "ground_state": {"method": "r²SCAN", "program": "dft", "energy_above_hull_meV_per_atom": 104, "magnetic_order": "none"}, "notes_on_the_results": {"notes": ["Relaxing forms new Cu–Cu bonds of 2.41 Å in place of severed ones.", "It moves In atoms by up to 2.1 Å, so the values are of a face that has rearranged, and may no longer end as it was cut.", "Relaxed in a learned potential, the crystal itself gains a little by distorting, which may have lowered this surface energy by up to 0.07 J/m².", "Another cut of this face, which the learned potential puts about as low or lower, wasn't calculated to the end or failed a check.", "The remaining notes are on the crystal's structure and ground state.", "Another structure of this formula, one from Alexandria in space group Fd-3m, lies 102 meV per atom below the crystal."]}, "run_times": {"this_property": ["The learned potential PET-OMat, first guess at the structure, which DFT may not use (6 atoms): 13 s on 4 vCPUs (AMD EPYC).", "The learned potential PET-OMat, screening and relaxations of candidate slabs, 4 runs (at most 112 atoms): from 84 s (1 face) to 7.2 min (13 faces) on 16 vCPUs, summing to 12 min.", "r²SCAN relaxation in a fixed cell, 6 runs (cell with vacuum): from 18 min (48 atoms, 24 k-points, 4 steps) to 3.5 h (96 atoms, 15 k-points, 13 steps) on 16 vCPUs, summing to 6.6 h.", "r²SCAN single point, 9 runs: from 61 s (6 atoms, 2,256 k-points) to 8.7 min (48 atoms, 55 k-points, cell with vacuum) on 16 vCPUs, summing to 37 min.", "r²SCAN single point, 2 runs (96 atoms, cell with vacuum): 10 min (24 k-points) and 20 min (32 k-points) on 32 vCPUs (AMD EPYC).", "Together these used 134 vCPU-hours.", "These runs were for 6 cuts of its faces together."]}}